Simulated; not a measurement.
{"formula": "FeAl2O4", "space_group": "I4_1/amd", "property": "surface energy and band edges", "of": {"face": "(1 1 0)", "termination": "half a plane of Fe, with 2 O at 0.90 Å beneath it as cut"}, "method": {"name": "r²SCAN+U (U = 2.5 eV on Fe) on a slab", "program": "dft", "known_error": "Magnets with a gap are untested, and on ten faces of other crystals ionisation energies were on average 0.8 eV too low in r²SCAN and 0.4 eV off in HSE06, and up to 1.7 and 1.1 too low. No slab in those tests had a U."}, "notes": ["The slab was started in the crystal's magnetic order, and no other was tried at the face.", "The band edges are the crystal's own, and leave out the face's states in the gap.", "The moments are sizes, for each element's outermost atoms, however deep those lie. Each is within a sphere whose radius is about 0.4 of its atom's shortest bond, so a change in that bond at the face changes the value by that alone.", "The cut leaves half of one plane on each side, and a face that ends in a whole plane can have very different values.", "The cut breaks 11.9 Al–O (1.92 Å) and 6.0 Fe–O (1.99 Å) bonds per nm², for the two new faces together.", "The slab is bare and stoichiometric. A learned potential (PET-OMat) chose its cut and starting positions, from which r²SCAN+U relaxed it, with its middle held. A reconstruction may have been missed.", "The remaining notes are on the crystal's structure and ground state.", "In our tests on oxides, the gap in r²SCAN with a U missed measured ones by 0.5 eV on average, and was about as often too wide as too narrow.", "r²SCAN+U can choose the wrong magnetic order, or give one to a crystal that really has none.", "With a U, an order of the d orbitals can distort a crystal far more than it really does."], "caution": "Some of these results are doubtful; see the notes after them.", "structure": {"origin_choice": 2, "cell": {"a": 5.716, "c": 8.294}, "sites": [["Fe", "4a", 0, 0.75, 0.125], ["Al", "8d", 0, 0, 0.5], ["O", "16h", 0, 0.0284, 0.2682]], "relaxed_in": "r²SCAN+U (U = 2.5 eV on Fe)", "starting_structure": "a calculated one from the Materials Project", "slab": {"atoms": 140, "thickness_A": 20.2, "surface_cell": {"a": 8.08, "b": 8.29, "gamma": 90.0}}}, "values": {"surface_energy_J_per_m2": 1.54, "ionisation_energy_eV": 4.2, "electron_affinity_eV": 1.4, "gap_at_face_eV": 1.5, "empty_surface_states_below_conduction_bottom_eV": 1.3, "tensile_surface_stress_averaged_over_directions_N_per_m": 1.8, "outer_atoms_move_out_from_slab_middle_A": {"Fe": -0.69}, "moment_within_spheres_of_topmost_atoms_μB": {"Fe": 3.23}, "their_moment_within_spheres_in_the_crystal_μB": {"Fe": 3.31}}, "ground_state": {"method": "r²SCAN+U", "program": "dft", "energy_above_hull_meV_per_atom": 0, "magnetic_order": "antiferromagnetic"}, "notes_on_the_results": {"notes": ["Those differ slightly, which adds to the error of any difference between the runs, and can by itself fail a check.", "Relaxing moves Fe atoms by up to 1.1 Å, so the values are of a face that has rearranged, and may no longer end as it was cut.", "A calculation of the band edges in HSE06 failed.", "In the slab's middle, the orbitals that have a U started from the crystal's own filling. Near its faces they went on from a thinner slab's, which had started from that too. The free atoms were slightly shaken. Some or all of the outer Fe ions ended in another filling than the crystal's. The outer ions' other fillings weren't searched, and one may lie lower.", "The remaining notes are on the crystal's structure and ground state.", "The crystal's relaxation began in space group Fd-3m with 14 atoms in the primitive cell, and didn't keep that symmetry.", "The lowest calculated mixture of competing phases rests on the fitted energy of Fe, with which that metal's compounds are usually off by 0.1 eV for each of its atoms, and seldom by over 0.3. Alloys and other metal-rich compounds of Fe are left out in r²SCAN+U, and one of them might lower the mixture."]}, "run_times": {"this_property": ["The learned potential PET-OMat, first guess at the structure, which DFT may not use (14 atoms): 12 s on 4 vCPUs (AMD EPYC).", "The learned potential PET-OMat, screening and relaxations of candidate slabs, 4 runs: from 2.6 min (at most 96 atoms, 1 face) to 8.9 min (at most 96 atoms, 12 faces) on 16 vCPUs, summing to 18 min.", "r²SCAN+U relaxation in a fixed cell, 7 runs (spin-polarised): from 29 s (28 atoms, 54 k-points, 5 steps) to 7.8 min (140 atoms, 4 k-points, cell with vacuum, 8 steps) on 16 vCPUs, summing to 28 min.", "r²SCAN+U single point, 2 runs (28 atoms, 54 k-points, spin-polarised): 18 to 23 s each on 4 vCPUs (AMD EPYC).", "r²SCAN+U single point, 9 runs (spin-polarised): from 42 s (84 atoms, 4 k-points, cell with vacuum) to 5.8 min (140 atoms, 9 k-points, cell with vacuum) on 16 vCPUs (Intel Xeon), summing to 21 min.", "r²SCAN+U single point with band energies, 2 runs (140 atoms, 9 k-points, bands at 20 k-points, spin-polarised, cell with vacuum): 3.7 to 25 min each on 16 vCPUs.", "r²SCAN+U single point with band energies (14 atoms, 75 k-points, bands at 1 k-point, spin-polarised): 8 s on 4 vCPUs (AMD EPYC).", "HSE06 single point with band energies (14 atoms, 75 k-points, bands at 1 k-point, spin-polarised): 45 s on 16 vCPUs (Intel Xeon).", "HSE06 single point, with its SCF unconverged, 4 runs (84 atoms, 4 k-points, spin-polarised, cell with vacuum): 9.4 to 36 min each on 16 vCPUs, summing to 80 min.", "r²SCAN+U relaxation in a fixed cell, with its SCF unconverged (84 atoms, 6 k-points, spin-polarised, cell with vacuum): 16 min on 16 vCPUs (Intel Xeon).", "r²SCAN+U relaxation in a fixed cell, with its SCF unconverged (84 atoms, 6 k-points, spin-polarised, cell with vacuum): 1.9 h on 32 vCPUs (Intel Xeon).", "r²SCAN+U relaxation in a fixed cell (84 atoms, 6 k-points, spin-polarised, cell with vacuum, 10 steps): 94 min on 16 vCPUs (Intel Xeon).", "Together these used 139 vCPU-hours.", "These runs were for 3 cuts of its faces together."]}}